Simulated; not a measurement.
{"formula": "YPt5Ge2", "space_group": "Immm", "property": "plasma frequency and Fermi velocity", "method": {"name": "r²SCAN", "program": "The DFT code and BoltzTraP2 26.3.1", "known_error": "In our tests on 28 metals, its plasma frequencies missed the measured ones by 13% in the median and were mostly too high, most of all in the magnets Fe and FeSn, at 1.7 and 2.6 times the measured."}, "notes": ["BoltzTraP2 interpolated the bands from 645 irreducible k-points. The sums over the Fermi surface are at 300 K, without spin–orbit coupling. The plasma frequency is Drude's, unscreened. All electrons are taken to have one mean free path λ, which isn't calculated. Correlations that make electrons heavier are left out."], "values": {"plasma_frequency_eV": 3.57, "rms_fermi_velocity_1e5_m_per_s": 4.09, "resistivity_times_mean_free_path_1e-16_ohm_m2": 18.1, "lowest_plasma_frequency_eV": 3.22, "highest_plasma_frequency_eV": 3.76, "resistivity_times_mean_free_path_along_best_axis_1e-16_ohm_m2": 13.8, "resistivity_times_mean_free_path_along_worst_axis_1e-16_ohm_m2": 22.7}, "structure": {"cell": {"a": 3.885, "b": 7.159, "c": 9.893}, "sites": [["Y", "2a", 0, 0, 0], ["Pt", "2d", 0.5, 0, 0.5], ["Pt", "8l", 0, 0.2023, 0.3583], ["Ge", "4j", 0.5, 0, 0.25]], "relaxed_in": "r²SCAN", "starting_structure": "a calculated one from the Alexandria database"}, "ground_state": {"method": "r²SCAN", "program": "dft", "energy_above_hull_meV_per_atom": 58, "magnetic_order": "none"}, "notes_on_the_results": {"notes": ["The plasma frequency is 3.76 eV along b, 3.71 along c and 3.22 along a, with a root mean square of 3.57. On their own k-mesh, these sums have 0.50 states per eV and atom at the Fermi level.", "The resistivity times λ is 13.8 × 10⁻¹⁶ Ω m² along b, 20.2 along c and 22.7 along a, with a harmonic mean of 18.1."]}, "run_times": {"this_property": ["r²SCAN single point with band energies (8 atoms, 320 k-points, bands at 98 k-points): 27 s on 4 vCPUs (Intel Xeon).", "r²SCAN single point with band energies, 4 runs (8 atoms, 320 k-points): from 13 s (bands at 268 k-points) to 19 s (bands at 320 k-points) on 16 vCPUs (Intel Xeon), summing to 60 s.", "BoltzTraP2, band interpolation and Boltzmann transport, 3 runs (8 atoms, 5 bands): from 2 s (98 irreducible k-points) to 3 s (645 irreducible k-points) on 4 vCPUs (AMD EPYC), summing to 8 s.", "Together these used 18 vCPU-minutes."]}}